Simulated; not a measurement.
{"formula": "Sr5SnSi2", "space_group": "I4/mcm", "property": "relaxed structure and formation energy", "method": {"name": "r²SCAN", "program": "dft", "known_error": "On alloys and other crystals with few anions or none in our tests, it missed measured formation enthalpies by 0.05 eV per atom and volumes by 1.5% on average. Its competing phases and elements may have used any of our builds. Put on one zero, their energies agreed within 0.13 meV per atom in nine of ten, but about one magnetic run in fifty ended in another state."}, "notes": ["A learned potential took the relaxation's first steps, and DFT finished it. No distortion of lower symmetry was looked for, except any that an order of spins or orbitals brings, so the crystal may be unstable against one.", "The values with spin–orbit coupling rest on a further run, with no atom moved. All the others leave it out.", "The hull is built from a list of measured and predicted phases of these elements, in the same method. Most of those were relaxed by a learned potential and then loosely by DFT, which in a few left the potential's cell as it was.", "A label such as Sr1 counts that element's sites, in the structure's order.", "The formation energy is relative to fcc Sr (ferromagnetic in r²SCAN, unlike the real metal; the moments lower that metal by about 8 meV per Sr atom), grey Sn and diamond Si.", "Our list of phases has no other structure of this formula, so none was compared.", "r²SCAN puts grey tin, the reference for Sn, about 0.1 eV per atom too far below white tin, the metal (against the real difference in Mehl et al., arXiv:2010.07168). So a metal's formation energy can be about 0.1 eV too high for each Sn atom, as our fit to measured intermetallics also finds, with a wide scatter. That changes its energy above the hull only where elemental Sn is a competing phase."], "caution": "Some of these results are doubtful; see the notes after them.", "values": {"formation_energy_eV_per_atom": -0.621, "energy_above_hull_meV_per_atom": 0, "cohesive_energy_eV_per_atom": 3.32, "band_gap_eV": 0.0, "states_at_fermi_level_per_eV_per_atom": 0.15, "unenhanced_sommerfeld_coefficient_mJ_per_K2_per_mol_of_atoms": 0.36, "density_g_per_cm3": 3.73, "volume_Å3_per_atom": 34.12, "magnetic_order": "none", "formation_energy_with_spin_orbit_eV_per_atom": -0.622, "band_gap_with_spin_orbit_eV": 0.0, "states_at_fermi_level_with_spin_orbit_per_eV_per_atom": 0.15, "dimensions_of_bonding": 3, "is_polar": false, "nearest_neighbours_Å": {"Si–Si": 2.5, "Sr–Si": 3.27, "Sr–Sn": 3.54}, "neighbours": {"Sr1": "4 Si at 3.35 Å, 8 Sr at 3.73 Å and 2 Sn at 4.02 Å", "Sr2": "3 Si (2 at 3.27 and 1 at 3.30 Å), 2 Sn at 3.54 Å and 9 Sr at 3.73 to 4.35 Å", "Sn": "10 Sr (8 at 3.54 and 2 at 4.02 Å)", "Si": "1 Si at 2.50 Å and 8 Sr (4 at 3.27, 2 at 3.30 and 2 at 3.35 Å)"}, "lowest_mixture_of_other_formulas": [{"formula": "Sr2Si", "space_group": "Pnma", "share_of_atoms": 0.375, "formation_energy_eV_per_atom": -0.463, "structure_is_from": "the Materials Project"}, {"formula": "Sr2Sn", "space_group": "Pnma", "share_of_atoms": 0.375, "formation_energy_eV_per_atom": -0.753, "structure_is_from": "the Materials Project"}, {"formula": "SrSi", "space_group": "Cmcm", "share_of_atoms": 0.25, "formation_energy_eV_per_atom": -0.547, "structure_is_from": "the Materials Project"}], "energy_above_that_mixture_meV_per_atom": -28}, "structure": {"cell": {"a": 8.24, "c": 16.078}, "sites": [["Sr", "4c", 0, 0, 0], ["Sr", "16l", 0.1797, 0.6797, 0.1352], ["Sn", "4a", 0, 0, 0.25], ["Si", "8h", 0.3927, 0.8927, 0]], "relaxed_in": "r²SCAN", "before_relaxation": {"source": "a calculated one from the Alexandria database", "space_group": "I4/mcm", "cell": {"a": 8.221, "c": 16.154}, "sites": [["Sr", "4c", 0, 0, 0], ["Sr", "16l", 0.1782, 0.6782, 0.1362], ["Sn", "4a", 0, 0, 0.25], ["Si", "8h", 0.3923, 0.8923, 0]]}}, "notes_on_the_results": {"notes": ["The states at the Fermi level are averaged over about 0.1 eV. Its bands overlap so little that this average may be what gives it most of them, so they and the Sommerfeld coefficient are only rough.", "The relaxed crystal is itself among the listed phases, one from Alexandria.", "No moments survive from a start with parallel spins.", "It has no gap, as the valence and conduction bands overlap, by at least 0.14 eV.", "With spin–orbit coupling it has no gap, as the valence and conduction bands overlap by at least 0.12 eV. Without it there is none, as they overlap by at least 0.14 eV. The two overlaps come from different k-points, so a change in them needn't all be the coupling's.", "Its bands, in r²SCAN, touch or overlap only slightly, and that functional can close a real gap."]}, "run_times": {"relaxation_and_ground_state": ["The learned potential PET-MAD, first guess at the structure, which DFT may not use (16 atoms): 12 s on 4 vCPUs (AMD EPYC).", "r²SCAN single point, 3 runs (16 atoms): from 14 s (75 k-points, light settings) to 37 s (16 k-points, spin-polarised) on 4 vCPUs (AMD EPYC), summing to 75 s.", "r²SCAN single point (16 atoms, 200 k-points): 8 s on 16 vCPUs (AMD EPYC).", "r²SCAN relaxation (16 atoms, 75 k-points, 5 steps): 12 s on 16 vCPUs (AMD EPYC).", "r²SCAN single point with band energies, 3 runs (16 atoms, 5×5×5 k-mesh): from 9 s (bands at 7 k-points) to 26 s (bands at 154 k-points) on 16 vCPUs (AMD EPYC), summing to 51 s.", "r²SCAN single point with density of states (16 atoms, 32 k-points, 256-point k-mesh for the density of states): 12 s on 16 vCPUs (AMD EPYC).", "r²SCAN+SOC single point with density of states (16 atoms, 32 k-points, 256-point k-mesh for the density of states): 30 s on 16 vCPUs (AMD EPYC).", "r²SCAN+SOC single point with band energies (16 atoms, 32 k-points, bands at 9 k-points): 18 s on 16 vCPUs (AMD EPYC).", "Together these used 41 vCPU-minutes."]}}